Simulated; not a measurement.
{"formula": "TlPbGaF6", "space_group": "P312", "property": "relaxed structure and formation energy", "method": {"name": "r²SCAN", "program": "dft", "known_error": "On oxides and halides in our tests, it missed measured formation enthalpies by 0.07 eV per atom and volumes by 1% on average. Its competing phases and elements may have used any of our builds. Put on one zero, their energies agreed within 0.13 meV per atom in nine of ten, but about one magnetic run in fifty ended in another state."}, "notes": ["A learned potential took the relaxation's first steps, and DFT finished it. No distortion of lower symmetry was looked for, except any that an order of spins or orbitals brings, so the crystal may be unstable against one.", "The values with spin–orbit coupling rest on a further run, with no atom moved. All the others leave it out. In our tests on four compounds of Pb, formation energies lay 0.12 eV per atom below measured enthalpies on average without the coupling, and 0.03 below with it.", "The hull is built from a list of measured and predicted phases of these elements, in the same method. Most of those were relaxed by a learned potential and then loosely by DFT, which in a few left the potential's cell as it was.", "Without spin–orbit coupling, which lowers free atoms of Tl, Pb, Bi and Po, the cohesive energy is too high.", "The formation energy is relative to hcp Tl, fcc Pb, α-Ga and F₂ molecules.", "Our list of phases has no other structure of this formula, so none was compared.", "Without spin–orbit coupling, the gap in r²SCAN of a halide of Tl or Pb is typically about 10% too narrow.", "With spin–orbit coupling a gap in r²SCAN is usually too narrow, so it needn't be nearer the real one than the gap without."], "structure": {"cell": {"a": 5.987, "c": 5.46}, "sites": [["Tl", "1a", 0, 0, 0], ["Pb", "1d", "1/3", "2/3", 0.5], ["Ga", "1f", "2/3", "1/3", 0.5], ["F", "6l", 0.409, 0.0663, 0.6973]], "relaxed_in": "r²SCAN", "before_relaxation": {"source": "a calculated one from the Alexandria database", "space_group": "P312", "cell": {"a": 6.063, "c": 5.559}, "sites": [["Tl", "1a", 0, 0, 0], ["Pb", "1d", "1/3", "2/3", 0.5], ["Ga", "1f", "2/3", "1/3", 0.5], ["F", "6l", 0.4077, 0.0642, 0.6969]]}}, "values": {"formation_energy_eV_per_atom": -2.547, "energy_above_hull_meV_per_atom": 65, "cohesive_energy_eV_per_atom": 3.99, "band_gap_eV": 4.64, "gap_is_direct": false, "least_direct_gap_eV": 4.97, "density_g_per_cm3": 5.83, "volume_Å3_per_atom": 18.83, "magnetic_order": "none", "formation_energy_with_spin_orbit_eV_per_atom": -2.482, "band_gap_with_spin_orbit_eV": 4.3, "least_direct_gap_with_spin_orbit_eV": 4.62, "dimensions_of_bonding": 3, "is_polar": false, "nearest_neighbours_Å": {"Ga–F": 1.91, "Pb–F": 2.45, "Tl–F": 2.81}, "neighbours": {"Tl": "6 F at 2.81 Å [TlF₆ octahedron, angles 82 to 102°]", "Pb": "6 F at 2.45 Å", "Ga": "6 F at 1.91 Å [GaF₆ octahedron]", "F": "1 Ga at 1.91 Å, 1 Pb at 2.45 Å (Ga–F–Pb 104°) and 1 Tl at 2.81 Å"}, "shortest_distances_of_other_pairs_Å": {"Pb–Ga": 3.46}, "lowest_mixture_of_other_formulas": [{"formula": "Pb5Ga3F19", "space_group": "I4cm", "share_of_atoms": 0.6, "formation_energy_eV_per_atom": -2.746, "structure_is_from": "the Materials Project"}, {"formula": "Tl3GaF6", "space_group": "C2/c", "share_of_atoms": 0.333, "formation_energy_eV_per_atom": -2.367, "structure_is_from": "our own calculations"}, {"formula": "TlGaF4", "space_group": "C2/c", "share_of_atoms": 0.067, "formation_energy_eV_per_atom": -2.636, "structure_is_by_analogy": true}], "energy_above_that_mixture_meV_per_atom": 65}, "notes_on_the_results": {"notes": ["Through its 6 F, Tl shares corners with 6 Pb and 6 Ga. Through its 6 F, Pb shares edges with 3 Ga, and corners with 6 Tl. Through its 6 F, Ga shares edges with 3 Pb, and corners with 6 Tl.", "No moments survive from a start with parallel spins.", "The band gap is indirect, from Γ to L. The least direct gap lies at a point near k = (0.33, 0.31, 0.44). Here k is in the reciprocal axes of the conventional cell."]}, "run_times": {"relaxation_and_ground_state": ["The learned potential PET-MAD, first guess at the structure, which DFT may not use (9 atoms): 11 s on 4 vCPUs (AMD EPYC).", "r²SCAN single point, 2 runs (9 atoms, 4×4×4 k-mesh): 6 s and 10 s (spin-polarised) on 4 vCPUs (Intel Xeon).", "r²SCAN relaxation (9 atoms, 4×4×4 k-mesh, 7 steps): 14 s on 4 vCPUs (Intel Xeon).", "r²SCAN relaxation (9 atoms, 7×7×7 k-mesh, 2 steps): 11 s on 16 vCPUs (Intel Xeon).", "r²SCAN single point with band energies, 3 runs (9 atoms, 80 k-points): from 13 s to 15 s (both of those: bands at 33 k-points) on 4 vCPUs (Intel Xeon), summing to 42 s.", "r²SCAN+SOC single point with band energies (9 atoms, 4×4×4 k-mesh, bands at 11 k-points): 15 s on 4 vCPUs (Intel Xeon).", "r²SCAN+SOC single point with band energies (9 atoms, 4×4×4 k-mesh, with a search for the band edges over many further k-points): 10 s on 16 vCPUs (Intel Xeon).", "Together these used 12 vCPU-minutes."]}}